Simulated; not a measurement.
{"molecule": "SiN", "what": "The cross section and rate for the ionisation of silicon mononitride by electrons, with its polarisability, in the gas", "formula": "NSi", "smiles": "[Si]#N", "about": "Each species is calculated as one molecule in vacuum, in its lowest form found. Molecules are chosen to fill series, and some have never been made.", "series": ["The ions of diatomic nitrides, in the gas"], "method": {"structure": "The lowest form found of the neutral, a doublet, from starts that the learned potential OrbMol-v2 proposed. It was relaxed in ωB97X-D3(BJ), in PySCF.", "cross_section": "The binary-encounter-Bethe (BEB) model of Kim and Rudd (Phys. Rev. A 50, 3954), a formula with no fitted constant, on the binding and kinetic energies of Hartree–Fock orbitals from PySCF 2.15.1. Those are in def2-TZVP. The level with the largest share (71%) of the orbital that ωB97X-D3(BJ)'s ion lacks is moved to ωB97M-V's vertical ionisation energy, as is any that lies above that, and the others keep Hartree–Fock's energies, which are often too deep. The rates depend strongly on those levels, so they're rougher than the peak. It's the total over all the ions that a collision gives, but leaves out excitation followed by autoionisation. Orbitals of like energies are listed together. Atoms beyond Ne have that basis uncontracted, and SBKJC core potentials, after Huo and Kim (Chem. Phys. Lett. 319, 576). Ionisation from those cores is left out.", "on_G₀W₀'s_levels": "The same sum, on ωB97X-D3(BJ)'s orbitals in that basis, with their binding energies from PySCF's G₀W₀ (density-fitted, by analytic continuation), and with no level moved. Each estimates a band of the photoelectron spectrum, without spin–orbit coupling, though beyond about 20 eV a real band often breaks up into satellites. Levels that DFT puts deeper than 40 eV only keep DFT's energies, and are marked so. A level's make-up is Löwdin's, in the free atoms' orbitals. Each spin has levels of its own, which only roughly stand for the ion's multiplets.", "dipole_and_polarisability": "ωB97M-V without its VV10 term, in PySCF, with all electrons in x2c-TZVPPall and diffuse functions. The polarisability is the electronic part alone, from the dipole in small static fields."}, "checks_against_measurements": ["On 13 measured peak cross sections of main-group molecules (etchants, CO2 and halides of Si, Ga, Ge and Sn), BEB on Hartree–Fock's levels is off by a mean of 1.54 Å² (20.6%), and it misses the limits that were set beforehand (20% in values, 50% in their differences, and 85% of those with the right sign). Its mean signed error is -9.8%, and its largest is 3.71 Å². Its differences between related molecules are 38% off, and 10 of the 11 that are clearly not zero have the right sign. On those 13, BEB on G₀W₀'s levels is off by 22.7%, and misses the limits too. On 7 more (alcohols, oxides of nitrogen and C2H2), which are too few to judge, the two are off by 12.5% and 20.6%, or 16.1% and 19.5% with a rough value for SiMe4.", "The rates, and the cross sections away from the peak, aren't checked.", "On 240 measured photoelectron bands up to 20 eV, of 50 small closed-shell molecules with no metal (matched in order), G₀W₀ is off by a mean of 0.24 eV (1.6%) and at most 1.0 eV, which passes the limit of 3% that was set beforehand. On 58 measured first bands of closed shells, many with heavy atoms, G₀W₀ is off by a mean of 0.15 eV (1.3%) and at most 0.5 eV, which passes the limit of 3% that was set beforehand. Radicals' aren't checked.", "On 16 measured polarisabilities (of hydrides, halides, three metallocenes and OsO4), ωB97M-V is off by a mean of 0.31 Å³ (3.6%), which passes the limit of 6% that was set beforehand, as do its trends. It had no case like this one, so this counts as unchecked."], "vertical_ionisation_energy_eV": {"ωB97M-V": 10.12, "PBE0-D3(BJ)": 10.18, "r²SCAN-D4": 10.3, "B2GP-PLYP-D3(BJ)": 10.13, "CCSD(T)": 10.19}, "Hartree–Fock_orbitals_[binding_eV,kinetic_eV,electrons]": [[9.4, 18.9, 1, "moved to the ionisation energy"], [10.8, 29.2, 1, "moved to the ionisation energy"], [11.2, 23.3, 1], [13.2, 40.9, 1], [14.0, 38.9, 1], [14.7, 28.2, 1], [15.8, 35.4, 1], [26.2, 46.0, 1], [30.9, 54.3, 1], [423.8, 602.3, 2]], "BEB_cross_section_Å²": {"12 eV": 0.34, "15 eV": 1.04, "20 eV": 2.28, "30 eV": 3.76, "50 eV": 4.8, "70 eV": 4.91, "100 eV": 4.66, "200 eV": 3.57, "500 eV": 2.04, "1000 eV": 1.22}, "its_peak": {"eV": 65, "Å²": 4.92}, "BEB_rate_coefficient_for_Maxwellian_electrons_m³_per_s": {"kT = 2 eV": {"value": 1.7e-16, "with_the_methods'_highest_and_lowest_ionisation_energies": [1.6e-16, 1.7e-16]}, "kT = 3 eV": {"value": 1.3e-15, "with_the_methods'_highest_and_lowest_ionisation_energies": [1.3e-15, 1.3e-15]}, "kT = 5 eV": {"value": 8.2e-15, "with_the_methods'_highest_and_lowest_ionisation_energies": [7.9e-15, 8.2e-15]}, "kT = 10 eV": {"value": 3.9e-14, "with_the_methods'_highest_and_lowest_ionisation_energies": [3.8e-14, 3.9e-14]}}, "on_G₀W₀'s_levels": {"G₀W₀_levels_[binding_eV,kinetic_eV,electrons,make-up]": [[10.3, 31.6, 2, "64% N 2p, 27% Si 3p"], [10.9, 34.3, 2, "68% N 2p, 22% Si 3p"], [11.9, 32.6, 1, "60% N 2p, 22% Si 3p"], [13.6, 22.3, 1, "56% Si 3s"], [14.7, 30.2, 1, "41% N 2p, 40% Si 3s"], [23.2, 49.0, 1, "67% N 2s"], [24.8, 52.1, 1, "71% N 2s"], [392.6, 601.5, 2, "100% N 1s", "DFT's"]], "BEB_cross_section_Å²": {"12 eV": 0.326, "15 eV": 1.19, "20 eV": 2.54, "30 eV": 4.16, "50 eV": 5.27, "70 eV": 5.39, "100 eV": 5.11, "200 eV": 3.91, "500 eV": 2.23, "1000 eV": 1.33}, "its_peak": {"eV": 64, "Å²": 5.4}, "BEB_rate_coefficient_for_Maxwellian_electrons_m³_per_s": {"kT = 2 eV": 1.8e-16, "kT = 3 eV": 1.5e-15, "kT = 5 eV": 9.1e-15, "kT = 10 eV": 4.3e-14}, "agreement": "Its first level, at 10.32 eV, is 2% above ωB97M-V's vertical ionisation energy. Its peak is 10% above that on Hartree–Fock's levels, and its rate at kT = 3 eV is 9% above theirs."}, "in_ωB97M-V": {"dipole_moment_D": 3.07, "mean_polarisability_Å³": "It has no value, since the dipole didn't change linearly with the field."}, "atoms_in_ωB97X-D3(BJ)_Å": "Si 0.000 0.000 0.000; N -1.580 -0.223 0.054", "run_times": ["ωB97X-D3(BJ) relaxations of a neutral species, with its vibrations, and its single points in four functionals and with spin–orbit coupling, and its ions at that structure, its Hartree–Fock orbitals and its dipole in small fields, in PySCF (2 atoms): 95 s on 4 vCPUs (AMD EPYC).", "ωB97X-D3(BJ) single points of a neutral and its cation, with the neutral's Hartree–Fock orbitals and G0W0 levels, in PySCF (2 atoms): 18 s on 4 vCPUs (AMD EPYC)."]}